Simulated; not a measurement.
{"title": "Selective deposition: a molecule's loss from a full layer of SiPh(OMe)₃ [trimethoxy(phenyl)silane] on bare TiN(100), by H₂ [hydrogen]", "notation": "A star marks what is bound to the surface. Where an atom or a bond is called the face's, it may be the layer's.", "scope": "Only a few sorts of loss were searched, and “the by-product” is whatever leaves the layer. The co-reactant has to react within the layer. Any that splits elsewhere on the metal and diffuses in is left out. No other isomer of what leaves was searched.", "series": [{"series": "Selective deposition: a molecule's loss from a layer of SiPh(OMe)₃ [trimethoxy(phenyl)silane] on each surface, by H₂ [hydrogen]", "what_changes": "the surface"}, {"series": "Selective deposition: a molecule's loss from a layer of each inhibitor on bare TiN(100), by H₂ [hydrogen]", "what_changes": "the inhibitor"}, {"series": "Selective deposition: a molecule's loss from a layer of SiPh(OMe)₃ [trimethoxy(phenyl)silane] on bare TiN(100), by each co-reactant", "what_changes": "the co-reactant"}], "method": {"slab": "The slab was cut from the bulk crystal, with 4 atomic layers. The lowest 2 are held at the bulk's places. Its pattern was then repeated in a wider cell. It carries a layer of SiC₈H₁₁O₂ and CH₃O from SiPh(OMe)₃, held by Si–N and O–Ti bonds (SiPh(OMe)₃ → SiC₈H₁₁O₂* + CH₃O*), with 2 in the cell, or 1.1 per nm². Learned potentials proposed that packing, and it's full by our own criterion. For each sort of loss up to three molecules were tried, from the half that the potential finds better held (or the nearest pairs, for a disulfide), and the easiest is given. A weaker one may go sooner, and the last ones later. For this record DFT relaxed all but the 80 held atoms of the slab's 214 (Ti₈₀Si₂C₁₈H₂₈N₈₀O₆), in a periodic cell of 13.36 by 13.36 Å at 90° (1.78 nm²) that is 27.5 Å high.", "dft": "Plane-wave PAW DFT, with a cutoff of 540 eV (around which the plane waves fade out), a 2×2 mesh of k-points shifted from Γ by 0.5 and 0.5 of a step, Gaussian smearing of 0.2 eV and a dipole correction. Each gas is one molecule in a box, at the same cutoff. Structures were converged on r²SCAN+rVV10's own forces, to 0.03 eV/Å unless a doubt says otherwise, by our optimiser, in which a learned potential only chooses the next point. Each energy is then a single point with a search for lower electronic states, magnetic ones included. The values in optB88-vdW, rev-vdW-DF2 and RPBE are such single points on r²SCAN+rVV10's structures, and not those methods' own minima or saddles. RPBE has no dispersion term, so can put a state that dispersion binds, as it does a large adsorbed molecule, far too high.", "search_for_poses": "The bound state is the lowest unreacted one that the searches for reactions met, so only places near the reacting sites were tried.", "search_for_reactions": "The sorts of reaction were chosen by rule, from the molecule's groups and the face's sites. Each was searched with the potential PET-MAD (PET-MAD-S 1.6, learned from r²SCAN without spin), with D3(BJ) added, from many docked starts at a few sites of each kind, by climbing from half-made bonds and by driving them. DFT followed the likeliest paths of the likeliest sorts, going by their tops and by how firmly their products are held. A product is its own path's, and a lower one may lie at another site. A saddle has a negative curvature in DFT, and was followed down on both sides. No barrier was searched for between the gas, the bound state and a path's own start. A lower path, or another reaction altogether, may exist.", "warnings": "The optimiser's points go through the program's interface for dynamics, which can warn of a trajectory's energy whenever the search jumps to an unrelated structure. A real change of electronic state at a given structure shows against its single point, and is then listed as a doubt.", "states": "All of these are r²SCAN+rVV10's, unless a key names another method. An atom's number is its place in the cell, and a bonded neighbour is any atom within about 1.3 times the sum of the covalent radii, which at a saddle can be a mere contact. Energies count from the surface before the step, with any arriving gas far away. An imaginary wavenumber is from DFT's curvature along a direction that the optimiser's model gave, so its size is a lower limit. Where a molecule has no bound empty level, its LUMO is a state of its box. A d band's centre is taken from 10 eV below the Fermi level to 5 eV above. The dipole is the whole cell's, and is positive where its positive end is on top. Lists of vibrations hold the other atoms still, and so can give a smaller imaginary one. Positions are those of the molecule and the atoms that hold it, with the vacuum along +z."}, "known_errors": ["This method's transition states missed our check against measurements: r²SCAN+rVV10 put 18 of 19, mostly of small molecules on silicon and metals, lower against the gas than experiments do, and was off by 0.38 eV on average (76% of their mean size, or 3.7 decades in a rate at 250 °C), and rev-vdW-DF2 by 0.30 eV (59%). A second check judged r²SCAN+rVV10's mean errors by pass marks that we fixed beforehand. Its measurements are mostly of small molecules, and its desorptions mostly of weakly bound ones, near 200 K. The 55 free-energy barriers to desorption from metals were 22% off, mostly too high, which passes, but is no better than guessing one value for all (rev-vdW-DF2 was 30% off, mostly too low, and misses). Without Au and Ag r²SCAN+rVV10's error is 32%, which would miss. The 31 on bare oxides and graphite were 18% off, which passes (rev-vdW-DF2 was 29% off, and misses). The 20 prefactors of desorption were 1.5 decades off, mostly too high, which only just passes, but is no better than guessing one value for all. The 16 free-energy barriers to a first reaction on metals were 26% off, mostly too low, which misses (rev-vdW-DF2 was 26% off, mostly too low, and misses). The 14 free-energy barriers to a layer's decomposition on metals were 51% off, mostly too high, which misses, and is no better than guessing one value for all (rev-vdW-DF2 was 50% off, and misses). The worst was four times too high, in a perfect layer that left its fragments no free site, and 3 more layers gave no value. The 10 chances that a precursor reacts at a collision were 4.2 decades off, too high in 8, which misses, and is no better than guessing one value for all (rev-vdW-DF2 was 4.0 decades off, too high in 8, and misses). About half of those references are our estimates from the dose that saturates a face, whereas the calculation is for its best site. The 12 chances that H₂ or CH₄ reacts at a collision with a metal were 1.6 decades off, too high in 12, which passes (rev-vdW-DF2 was 1.0 decades off, too high in 10, and passes). The 43 full layers' densities were 27% off, which misses. On metals the outcome was right for 42 of 43 molecules that react on heating, and 18 of 27 that leave whole, which misses. Another 5 of its slowest cases hadn't ended. No rate was checked for a precursor of Mo, Ru or Hf, on a native oxide, or for any precursor on a layer.", "Outside the rates, energies are electronic ones, extrapolated to no smearing, with no zero-point, thermal or entropy terms and no spin–orbit coupling. They hold for this slab and coverage, and the slab's size wasn't varied for this case.", "The layer is one small, perfect patch, and its neighbours' rearranging adds noise to every energy. A molecule beside a gap, a step or an earlier loss may go much sooner. One that has made further bonds to the face or to its neighbours, which this layer leaves out, may go much later.", "These are calculated steps on ideal slabs, and no forecast of whether or where a film grows, even where the methods agree. A rule that we built on such steps called 22 of 50 published cases of selective deposition rightly (44%), where always saying “no selectivity” gets 25."], "binding": {"value": {"quantity": "adsorption energy, which is negative where it binds. With its sign turned it's the barrier to desorption, if none lies in the way of adsorption", "eV": {"r²SCAN+rVV10": -0.17, "optB88-vdW": -0.15, "rev-vdW-DF2": -0.13, "RPBE": 0.01}, "agreement": "The slab's 3 methods with dispersion agree on the sign, and span 0.04 eV, or 24% of r²SCAN+rVV10's value."}, "held_by": "no bond or hydrogen bond, going by distances", "shortest_distances_Å": {"its H to the face's Ti": 2.18}, "states": {"the surface alone": {"bonded_neighbours_Å": {"Ti131": "N111 1.98, N154 2.11, N148 2.11, N149 2.12, N155 2.12"}, "bader_charges_e": {"Ti131": 1.82}, "work_function_eV": 2.24, "d_band_centres_from_the_fermi_level_eV": {"Ti131": 0.62}, "dipole_e_Å": 0.27}, "the free molecule": {"bonded_neighbours_Å": {"H215": "H216 0.74", "H216": "H215 0.74"}, "bader_charges_e": {"H215": 0.0, "H216": 0.0}, "homo_lumo_gap_eV": {"r²SCAN+rVV10": 10.91}}, "the bound molecule": {"bonded_neighbours_Å": {"Ti131": "N111 2.03, N154 2.11, N148 2.12, N155 2.13, N149 2.13", "H215": "H216 0.76", "H216": "H215 0.76"}, "bader_charges_e": {"Ti131": 1.81, "H215": -0.01, "H216": -0.02, "sum over the atoms from the gas": -0.02}, "work_function_eV": 2.2, "dipole_e_Å": 0.31}}, "vibrations": {"method": "r²SCAN+rVV10, harmonic, with imaginary wavenumbers written as negative", "moving_atoms": "H2", "zero_point_energy_less_the_reactants_eV": 0.12, "wavenumbers_per_cm": [4115, 916, 520, 331, 263, 241]}, "positions_Å": "N111 8.01 10.69 10.22; Ti131 8.02 10.67 12.25; N148 6.02 11.36 12.36; N149 8.68 12.70 12.36; N154 7.35 8.67 12.38; N155 10.03 9.99 12.39; H215 7.91 10.44 14.46; H216 8.29 11.09 14.37"}, "reactions": [{"sort": "the group's removal with the co-reactant", "equation": "C₈H₁₁O₂Si* + H₂ → C₈H₁₂O₂Si + H*", "reacting_bonds": {"where_the_path's_search_began": "with its hydrogen going to an N atom bonded to one Si and five Ti, for the first molecule that was tried", "bonds_to_form": ["Si188–H215", "H216–N150"], "bonds_to_break": ["H215–H216", "Si188–N150"], "bonds_free_to_break_or_stay": ["O201–Ti127", "O206–Ti132"]}, "outcome": "Three saddles were found on the path.", "doubts": ["Some of these results are doubtful; see the notes after them."], "values": [{"quantity": "barrier, from the bound molecule to the highest saddle", "eV": {"r²SCAN+rVV10": 2.17, "optB88-vdW": 2.16, "rev-vdW-DF2": 2.08, "RPBE": 1.45}, "agreement": "The slab's 3 methods with dispersion span 0.09 eV, or 4% of r²SCAN+rVV10's value."}, {"quantity": "energy of the highest saddle, from the reactants apart", "eV": {"r²SCAN+rVV10": 2.0, "optB88-vdW": 2.02, "rev-vdW-DF2": 1.95, "RPBE": 1.47}, "agreement": "The slab's 3 methods with dispersion agree on the sign, and span 0.07 eV, or 4% of r²SCAN+rVV10's value. RPBE, without dispersion, has the same sign as r²SCAN+rVV10."}, {"quantity": "reaction energy with all the products on the surface, from the reactants apart", "eV": {"r²SCAN+rVV10": 1.45, "optB88-vdW": 1.4, "rev-vdW-DF2": 1.36, "RPBE": 0.57}, "agreement": "The slab's 3 methods with dispersion agree on the sign, and span 0.09 eV, or 6% of r²SCAN+rVV10's value. RPBE, without dispersion, has the same sign as r²SCAN+rVV10."}, {"quantity": "reaction energy with the by-product in the gas, from the reactants apart", "eV": {"r²SCAN+rVV10": 2.52, "optB88-vdW": 2.47, "rev-vdW-DF2": 2.19, "RPBE": -0.02}, "agreement": "The slab's 3 methods with dispersion agree on the sign, and span 0.33 eV, or 13% of r²SCAN+rVV10's value."}, {"quantity": "desorption energy of the by-product, which includes the surface's relaxation afterwards, with no barrier searched for", "eV": {"r²SCAN+rVV10": 1.06, "optB88-vdW": 1.07, "rev-vdW-DF2": 0.84, "RPBE": -0.59}, "agreement": "The slab's 3 methods with dispersion agree on the sign, and span 0.23 eV, or 22% of r²SCAN+rVV10's value. RPBE, without dispersion, has the opposite sign to r²SCAN+rVV10."}], "notes": ["Where two minima follow each other on the path, the saddle between them wasn't located. They can differ in conformation or in bonding.", "optB88-vdW's values are less sure, since the program warned of saddle 1, saddle 3 and the path's end (density in vacuum).", "rev-vdW-DF2's values are less sure, since the program warned of saddle 1, saddle 3 and the path's end (density in vacuum).", "RPBE's values are less sure, since the program warned of saddle 1, saddle 3 and the path's end (density in vacuum)."], "states": [{"state": "the path's start", "is": "a minimum", "energy_eV": 0.22, "lengths_Å": {"Si188–H215": 3.36, "H216–N150": 2.91, "H215–H216": 0.76, "Si188–N150": 1.68, "O201–Ti127": 2.27, "O206–Ti132": 2.2}}, {"state": "saddle 1", "is": "a saddle", "energy_eV": 1.42, "lengths_Å": {"Si188–H215": 3.11, "H216–N150": 1.23, "H215–H216": 1.12, "Si188–N150": 1.67, "O201–Ti127": 2.27, "O206–Ti132": 2.24}, "angles_deg": {"H216–H215–Si188": 29, "N150–Si188–H215": 47, "H215–H216–N150": 162, "Si188–N150–H216": 97}, "imaginary_wavenumber_per_cm": 912, "bonded_neighbours_Å": {"Ti127": "N144 1.97, N107 2.08, N145 2.10, N149 2.11, O201 2.27", "Ti132": "N155 1.97, N112 2.08, N156 2.09, N149 2.12, O206 2.24", "N150": "H216 1.23, Si188 1.67, Ti121 2.11, Ti133 2.39", "Si188": "N150 1.67, O206 1.67, O201 1.68, C194 1.85", "O201": "C200 1.43, Si188 1.68, Ti127 2.27", "O206": "C205 1.43, Si188 1.67, Ti132 2.24", "H215": "Ti133 1.89", "H216": "N150 1.23, Ti133 1.97"}, "bader_charges_e": {"Ti127": 1.79, "Ti132": 1.78, "N150": -1.95, "Si188": 3.18, "O201": -1.42, "O206": -1.43, "H215": -0.45, "H216": 0.32}, "work_function_eV": 2.31, "dipole_e_Å": 0.22, "other_bonds_since_the_reactants": "Ti133–H215 and Ti133–H216 formed, and Ti81–N150, Ti127–N150 and Ti132–N150 parted"}, {"state": "intermediate 1", "is": "a minimum", "energy_eV": 1.11, "lengths_Å": {"Si188–H215": 3.2, "H216–N150": 1.02, "H215–H216": 2.2, "Si188–N150": 1.68, "O201–Ti127": 2.26, "O206–Ti132": 2.25}, "other_bonds_since_the_reactants": "Ti133–H215 formed, and Ti81–N150, Ti127–N150 and Ti132–N150 parted"}, {"state": "saddle 2", "is": "a saddle", "energy_eV": 1.98, "lengths_Å": {"Si188–H215": 2.1, "H216–N150": 1.05, "H215–H216": 1.87, "Si188–N150": 1.73, "O201–Ti127": 2.24, "O206–Ti132": 2.22}, "angles_deg": {"H216–H215–Si188": 62, "N150–Si188–H215": 75, "H215–H216–N150": 104, "Si188–N150–H216": 93}, "imaginary_wavenumber_per_cm": 238, "bonded_neighbours_Å": {"Ti127": "N144 1.97, N107 2.06, N145 2.12, N149 2.12, N150 2.49, O201 2.24", "Ti132": "N155 1.99, N112 2.08, N156 2.13, N149 2.14, N150 2.29, O206 2.22", "N150": "H216 1.05, Si188 1.73, Ti132 2.29, Ti121 2.31, Ti133 2.44, Ti127 2.49", "Si188": "O201 1.66, O206 1.72, N150 1.73, C194 1.86", "O201": "C200 1.43, Si188 1.66, Ti127 2.24", "O206": "C205 1.41, Si188 1.72, Ti132 2.22", "H215": "Ti133 1.94", "H216": "N150 1.05, Ti133 1.97, Ti121 1.98"}, "bader_charges_e": {"Ti127": 1.84, "Ti132": 1.86, "N150": -1.89, "Si188": 3.11, "O201": -1.43, "O206": -1.41, "H215": -0.57, "H216": 0.3}, "work_function_eV": 2.33, "dipole_e_Å": 0.19, "other_bonds_since_the_reactants": "Ti121–H216, Ti133–H215 and Ti133–H216 formed, and Ti81–N150 parted"}, {"state": "intermediate 2", "is": "a minimum", "energy_eV": 1.89, "lengths_Å": {"Si188–H215": 1.67, "H216–N150": 1.05, "H215–H216": 1.98, "Si188–N150": 1.78, "O201–Ti127": 2.22, "O206–Ti132": 2.15}, "other_bonds_since_the_reactants": "Ti121–H216 and Ti133–H216 formed"}, {"state": "intermediate 3", "is": "a minimum", "energy_eV": 0.86, "lengths_Å": {"Si188–H215": 1.5, "H216–N150": 1.02, "H215–H216": 3.11, "Si188–N150": 1.74, "O201–Ti127": 2.05, "O206–Ti132": 2.15}, "other_bonds_since_the_reactants": "Ti81–N150, Ti127–N150 and Ti132–N150 parted"}, {"state": "saddle 3", "is": "a saddle", "energy_eV": 2.0, "lengths_Å": {"Si188–H215": 1.51, "H216–N150": 1.03, "H215–H216": 1.72, "Si188–N150": 2.18, "O201–Ti127": 2.24, "O206–Ti132": 2.24}, "angles_deg": {"H216–H215–Si188": 86, "N150–Si188–H215": 78, "H215–H216–N150": 117, "Si188–N150–H216": 78}, "imaginary_wavenumber_per_cm": 236, "bonded_neighbours_Å": {"Ti127": "N144 2.02, N107 2.08, N145 2.11, N149 2.14, N150 2.23, O201 2.24", "Ti132": "N155 2.02, N112 2.08, N156 2.12, N149 2.14, N150 2.22, O206 2.24", "N150": "H216 1.03, Si188 2.18, Ti132 2.22, Ti127 2.23, Ti121 2.43, Ti133 2.43", "Si188": "H215 1.51, O201 1.69, O206 1.70, C194 1.91, N150 2.18", "O201": "C200 1.43, Si188 1.69, Ti127 2.24", "O206": "C205 1.43, Si188 1.70, Ti132 2.24", "H215": "Si188 1.51", "H216": "N150 1.03"}, "bader_charges_e": {"Ti127": 1.89, "Ti132": 1.88, "N150": -1.71, "Si188": 3.08, "O201": -1.41, "O206": -1.41, "H215": -0.71, "H216": 0.29}, "work_function_eV": 2.51, "dipole_e_Å": 0.02}, {"state": "the path's end", "is": "a minimum", "energy_eV": 1.45, "lengths_Å": {"Si188–H215": 1.48, "H216–N150": 1.03, "H215–H216": 1.66, "Si188–N150": 3.17, "O201–Ti127": 2.5, "O206–Ti132": 2.53}, "bonded_neighbours_Å": {"Ti127": "N144 2.03, N107 2.04, N145 2.12, N149 2.13, N150 2.20, O201 2.50", "Ti132": "N155 2.04, N112 2.05, N149 2.12, N156 2.13, N150 2.20", "N150": "H216 1.03, Ti132 2.20, Ti127 2.20, Ti81 2.24, Ti121 2.26, Ti133 2.26", "Si188": "H215 1.48, O201 1.65, O206 1.66, C194 1.85", "O201": "C200 1.44, Si188 1.65, Ti127 2.50", "O206": "C205 1.44, Si188 1.66", "H215": "Si188 1.48", "H216": "N150 1.03"}, "bader_charges_e": {"Ti127": 1.86, "Ti132": 1.86, "N150": -1.69, "Si188": 3.1, "O201": -1.42, "O206": -1.42, "H215": -0.71, "H216": 0.32}, "work_function_eV": 2.02, "dipole_e_Å": 0.5}, {"state": "the surface after the step", "is": "a minimum", "lengths_Å": {"H216–N150": 1.03}, "bonded_neighbours_Å": {"Ti127": "N107 1.99, N144 2.03, N145 2.11, N149 2.11, N150 2.25", "Ti132": "N112 2.00, N155 2.04, N156 2.11, N149 2.11, N150 2.24", "N150": "H216 1.03, Ti121 2.23, Ti133 2.24, Ti132 2.24, Ti127 2.25, Ti81 2.54", "H216": "N150 1.03"}, "bader_charges_e": {"Ti127": 1.82, "Ti132": 1.81, "N150": -1.67, "H216": 0.31}, "work_function_eV": 2.5, "dipole_e_Å": 0.04}, {"state": "the leaving gas", "is": "a molecule of SiC₈H₁₂O₂", "lengths_Å": {"Si188–H215": 1.48}, "bonded_neighbours_Å": {"Si188": "H215 1.48, O206 1.64, O201 1.64, C194 1.85", "O201": "C200 1.42, Si188 1.64", "O206": "C205 1.42, Si188 1.64", "H215": "Si188 1.48"}, "bader_charges_e": {"Si188": 3.11, "O201": -1.41, "O206": -1.41, "H215": -0.71}, "homo_lumo_gap_eV": {"r²SCAN+rVV10": 5.13}}], "vibrations_at_its_top": {"method": "r²SCAN+rVV10, harmonic, with imaginary wavenumbers written as negative", "moving_atoms": "C8H13NO2SiTi", "zero_point_energy_less_the_reactants_eV": 0.22, "wavenumbers_per_cm": [3196, 3175, 3158, 3150, 3132, 3131, 3128, 3119, 3077, 3076, 2967, 2952, 2001, 1621, 1601, 1512, 1495, 1485, 1477, 1461, 1455, 1443, 1438, 1362, 1316, 1212, 1199, 1197, 1180, 1173, 1156, 1152, 1111, 1097, 1050, 1038, 1026, 1017, 1008, 995, 936, 909, 875, 813, 758, 742, 726, 697, 660, 634, 547, 534, 451, 432, 407, 406, 351, 349, 337, 289, 288, 283, 271, 235, 233, 226, 212, 200, 179, 159, 120, 115, 97, 90, 49, 34, 26, -239]}, "positions_Å": {"saddle 3": "N107 9.36 1.34 10.27; N112 10.69 -1.32 10.26; Ti121 13.48 -0.08 12.22; Ti127 9.25 1.39 12.34; Ti132 10.67 -1.44 12.34; Ti133 12.04 2.82 12.23; N144 7.33 2.00 12.36; N145 10.03 3.35 12.37; N149 8.67 -0.67 12.35; N150 11.26 0.62 12.92; N155 10.03 -3.35 12.38; N156 12.71 -2.01 12.39; Si188 10.66 0.34 14.99; C189 10.09 1.34 17.65; C190 10.23 1.40 19.03; C191 10.85 0.36 19.71; C192 11.33 -0.73 18.99; C193 11.18 -0.78 17.61; C194 10.54 0.24 16.90; H195 9.62 2.18 17.14; H196 9.87 2.26 19.57; H197 10.96 0.40 20.79; H198 11.83 -1.55 19.51; H199 11.59 -1.63 17.07; C200 8.00 0.98 15.21; O201 9.26 1.17 14.57; H202 7.45 0.17 14.71; H203 8.13 0.70 16.26; H204 7.44 1.91 15.13; C205 9.59 -2.16 15.20; O206 10.54 -1.30 14.57; H207 9.95 -3.19 15.13; H208 9.45 -1.88 16.24; H209 8.62 -2.09 14.69; H215 11.98 1.05 15.14; H216 12.07 1.03 13.42", "the surface after the step": "Ti81 11.35 0.67 10.15; N107 9.36 1.33 10.24; N112 10.69 -1.33 10.24; Ti121 13.42 -0.02 12.22; Ti127 9.27 1.36 12.23; Ti132 10.66 -1.41 12.23; Ti133 12.06 2.74 12.23; N144 7.34 1.99 12.36; N145 10.03 3.33 12.36; N149 8.69 -0.66 12.40; N150 11.35 0.67 12.69; N155 10.03 -3.34 12.40; N156 12.69 -1.99 12.39; H216 11.33 0.68 13.72"}, "notes_on_the_results": {"doubts": ["By saddle 1, Ti81–N150 parted too. The energies include that.", "The program warned of the electronic state or energy of saddle 1 (density in vacuum).", "The program warned of the electronic state or energy of intermediate 1 (density in vacuum).", "The program warned of the electronic state or energy of saddle 3 (density in vacuum).", "The program warned of the electronic state or energy of the path's end (density in vacuum)."]}}], "rates": {"about": "Rates are by transition-state theory, from each named method's energies on r²SCAN+rVV10's structures, with a value for each temperature. The spread is the range of the methods' logarithms. rev-vdW-DF2 and optB88-vdW are close kin, so their agreement shows little. Gases are ideal, with their translation, rigid rotation, symmetry number and spin. Calculated vibrations are r²SCAN+rVV10's harmonic ones, of the whole molecule and of the surface's light atoms that it engages. A small imaginary one counts as real, and any under 50 cm⁻¹ is raised to that. Every site is taken to cover 0.2 nm², to match the calculated one, to ignore its neighbours and to trap each molecule that strikes it while it's empty. Desorption follows from that by detailed balance. “At once” marks a constant over kT/h, about 10¹³ s⁻¹, where this theory fails and no spread is given. A reaction's rate is how fast an unreacted site is converted for good, if that were its only reaction. A layer's group that leaves as a molecule counts as lost only once it's in the gas. The rate includes the wait for a molecule, so it can't exceed the collisions, and methods that all reach that limit may still differ on the barrier. Tunnelling, other conformers and a weakly bound molecule's free gliding are left out, so the spread isn't the whole error. These are single steps on an ideal face, and not rates of growth.", "celsius": [150, 250, 350, 450], "gas_pressure_Pa": 10, "log10_collisions_with_a_site_per_second": [5.3, 5.2, 5.2, 5.1], "the_whole_molecule": {"vibrations": "calculated", "entropy_of_adsorption_J_per_mol_K_at_250_C_and_1_bar": -106, "desorption": {"log10_rate_constant_per_second": {"r²SCAN+rVV10": ["at once", "at once", "at once", "at once"], "rev-vdW-DF2": ["at once", "at once", "at once", "at once"], "optB88-vdW": ["at once", "at once", "at once", "at once"]}}, "log10_share_of_sites_taken_if_it_did_not_react": {"r²SCAN+rVV10": [-8.5, -8.7, -8.8, -8.9], "rev-vdW-DF2": [-9.0, -9.1, -9.2, -9.2], "optB88-vdW": [-8.8, -8.9, -9.0, -9.1], "spread": [0.5, 0.4, 0.4, 0.3]}}, "reactions": [{"equation": "C₈H₁₁O₂Si* + H₂ → C₈H₁₂O₂Si + H*", "vibrations": "calculated", "over_its_transition_state_from_the_bound_molecule": {"log10_prefactor_per_second_at_250_C": 11.1, "arrhenius_activation_energy_eV_at_250_C": {"r²SCAN+rVV10": 2.21, "rev-vdW-DF2": 2.12, "optB88-vdW": 2.21}, "log10_rate_constant_per_second": {"r²SCAN+rVV10": [-15.2, -10.2, -6.8, -4.3], "rev-vdW-DF2": [-14.2, -9.3, -6.1, -3.7], "optB88-vdW": [-15.2, -10.2, -6.8, -4.3], "spread": [1.0, 0.9, 0.7, 0.6]}}, "log10_reverse_rate_constant_per_second": {"r²SCAN+rVV10": [5.5, 6.7, 7.5, 8.2], "rev-vdW-DF2": [4.9, 6.2, 7.2, 7.8], "optB88-vdW": [4.6, 6.0, 7.0, 7.7], "spread": [0.9, 0.7, 0.5, 0.5]}, "desorption_of_its_by_product": {"log10_prefactor_per_second_at_250_C": 20.7, "arrhenius_activation_energy_eV_at_250_C": {"r²SCAN+rVV10": 0.96, "optB88-vdW": 0.96}, "log10_rate_constant_per_second": {"r²SCAN+rVV10": [9.3, 11.5, 12.9, "at once"], "rev-vdW-DF2": [12.0, "at once", "at once", "at once"], "optB88-vdW": [9.2, 11.4, 12.9, "at once"], "spread": [2.8, null, null, null]}}, "log10_chance_that_a_colliding_molecule_reacts_before_it_leaves": {"r²SCAN+rVV10": [-29.0, -24.1, -20.8, -18.4], "rev-vdW-DF2": [-28.4, -23.6, -20.4, -18.0], "optB88-vdW": [-29.3, -24.3, -21.0, -18.5], "spread": [0.9, 0.7, 0.6, 0.5]}, "log10_rate_per_site_per_second": {"r²SCAN+rVV10": [-23.8, -18.9, -15.6, -13.2], "rev-vdW-DF2": [-23.2, -18.4, -15.2, -12.9], "optB88-vdW": [-24.0, -19.1, -15.8, -13.4], "spread": [0.8, 0.7, 0.6, 0.5]}}]}, "run_times": ["r²SCAN+rVV10 relaxation, with the learned potential PET-MAD choosing the steps, 6 runs (193 to 216 atoms): 385 to 3,318 s each on 16 vCPUs (AMD EPYC, Intel Xeon).", "r²SCAN+rVV10 single point, with a search for lower electronic states, 14 runs (193 to 216 atoms): 1,090 to 5,708 s each on 16 vCPUs (AMD EPYC, Intel Xeon).", "r²SCAN+rVV10 relaxation of a molecule in the DFT code, with the learned potential PET-MAD choosing the steps, 2 runs (2 to 23 atoms): 13 to 104 s each on 8 vCPUs (AMD EPYC, Intel Xeon).", "r²SCAN+rVV10 single point of a molecule in the DFT code, with a search for lower electronic states, 2 runs (2 to 23 atoms): 18 to 203 s each on 8 vCPUs (AMD EPYC, Intel Xeon).", "search for the step's paths with the learned potential PET-MAD and D3(BJ) (216 atoms): 5,213 s on 32 vCPUs (Intel Xeon).", "r²SCAN+rVV10 search for saddles and their ends in the DFT code, with the learned potential PET-MAD choosing the steps (216 atoms): 55,605 s on 16 vCPUs (Intel Xeon).", "anneals by molecular dynamics, and relaxations with a learned potential, and not DFT (193 atoms): 48 s on one shared H100.", "rev-vdW-DF2 single point of a molecule in the DFT code, with a search for lower electronic states, 2 runs (2 to 23 atoms): 10 to 53 s each on 8 vCPUs (AMD EPYC, Intel Xeon).", "optB88-vdW single point of a molecule in the DFT code, with a search for lower electronic states, 2 runs (2 to 23 atoms): 10 to 60 s each on 8 vCPUs (AMD EPYC, Intel Xeon).", "RPBE single point of a molecule in the DFT code, with a search for lower electronic states, 2 runs (2 to 23 atoms): 6 to 28 s each on 8 vCPUs (AMD EPYC, Intel Xeon).", "rev-vdW-DF2 single point, with a search for lower electronic states (214 atoms): 1,113 s on 16 vCPUs (Intel Xeon).", "optB88-vdW single point, with a search for lower electronic states (214 atoms): 1,946 s on 16 vCPUs (Intel Xeon).", "RPBE single point, with a search for lower electronic states (214 atoms): 1,779 s on 16 vCPUs (Intel Xeon).", "rev-vdW-DF2 single points on 6 structures in the DFT code, with a search for lower electronic states (216 atoms): 7,569 s on 16 vCPUs (Intel Xeon).", "optB88-vdW single points on 6 structures in the DFT code, with a search for lower electronic states (216 atoms): 15,983 s on 16 vCPUs (Intel Xeon).", "RPBE single points on 6 structures in the DFT code, with a search for lower electronic states (216 atoms): 10,750 s on 16 vCPUs (Intel Xeon).", "r²SCAN+rVV10 force constants by finite differences in the DFT code, 10 runs (193 to 216 atoms): 1,099 to 19,671 s each on 16 vCPUs (AMD EPYC, Intel Xeon).", "r²SCAN+rVV10 force constants by finite differences in the DFT code, 2 runs (2 to 23 atoms): 25 to 953 s each on 8 vCPUs (AMD EPYC)."]}